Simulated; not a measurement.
{"formula": "V6FeIr", "space_group": "Pm-3", "property": "magnetic moments under pressure", "method": {"name": "r²SCAN, from cells of slightly less and more volume with the shape and atoms relaxed, at 0 K", "program": "dft", "known_error": "In our tests of r²SCAN on three strongly magnetic metals, the net moment's fall with pressure was within 12% of the measured one in two of them, but three times too small in YFe₂, and in 29 crystals whose d ln m/d ln V was 1 or more, another meta-GGA found no magnetic order in half, and typically differed by a factor of two in the rest."}, "notes": ["The values leave out spin–orbit coupling.", "The remaining notes are on the crystal's structure and ground state.", "r²SCAN puts the magnetic metals Cr, Fe and Co too low in energy beside many of their compounds, so one that has been made can seem unstable, most of all where that element is among its competing phases.", "r²SCAN can give a metal moments that are too large, or that the real one lacks, and can choose the wrong order."], "values": {"log_moment_slope_with_log_volume": 3.84, "hydrostatic_bulk_modulus_GPa": 218}, "structure": {"cell": {"a": 4.707}, "sites": [["V", "6f", 0.2461, 0, 0.5], ["Fe", "1a", 0, 0, 0], ["Ir", "1b", 0.5, 0.5, 0.5]], "relaxed_in": "r²SCAN", "starting_structure": "a calculated one from the Open Quantum Materials Database"}, "ground_state": {"method": "r²SCAN", "program": "dft", "energy_above_hull_meV_per_atom": 3, "magnetic_order": "antiferromagnetic"}, "notes_on_the_results": {"notes": ["With 2% less and more volume (steps of 0.02 in ln V), and the shape and atoms relaxed, in the same magnetic order, the pressure changes by +4.55 and −4.18 GPa, which is a bulk modulus of 218 GPa.", "The integral of the spin density's size, which is 0.33 μB per atom, changes by −8.06% when squeezed and by +7.29% when stretched, so d ln m/d ln V is 3.84."]}, "run_times": {"this_property": ["r²SCAN relaxation in a fixed cell, 3 runs (16 atoms, 432 k-points, spin-polarised, 3 steps): 19 to 26 s each on 16 vCPUs (AMD EPYC), summing to 66 s."]}}